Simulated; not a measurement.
{"material": "an amorphous solid of 10.0% As, 32.5% Ge, 57.5% Se by atoms", "nominal_atomic_percent": {"As": 10.0, "Ge": 32.5, "Se": 57.5}, "how_its_cells_were_made": "A learned potential (a NEP) cooled 6 melts of about 100 atoms (starting temperature 1200 K) at 0.7 K/ps, under 0.3 GPa, and another, PET-MAD, annealed them. VASP, in r²SCAN+rVV10 without spin, then relaxed each glass's atoms and volume at 0 K. The melts were cooled under a load, which was chosen to bring six trial glasses near their measured densities. So fast a quench leaves more disorder than a real glass has, and the composition may really crystallise or unmix.", "cells": 6, "density": {"method": "The volume that VASP's r²SCAN+rVV10 gave after the learned potential's quench.", "known_error": "It was about 4% under the measured density in 32 chalcogenide glasses and films.", "g_per_cm3": 4.41}, "thermal_conductivity": {"method": "Calculated by the harmonic theory of Allen and Feldman, in r²SCAN+rVV10 without spin, by our plane-wave PAW DFT code. That relaxed each cell's atoms again at its volume, to 0.003 eV/Å, and found its force constants by perturbation theory, at 300 eV and Γ. They were interpolated to 4×4×4 wavevectors, with the long-ranged forces of the Born charges. A mode's diffusivity sums its couplings to the others by the heat flux, and we gave that sum's delta function a Gaussian's standard deviation of 0.41 to 0.43 meV, which is four spacings of the lower half of the modes. The modes have Bose–Einstein statistics, and the structure is frozen at every temperature. Anharmonicity, the long free paths of sound waves, any electrons' heat and a film's interfaces are left out.", "known_error": "It usually reads low, and it failed its check on changes. For about 35 chalcogenide glasses and films at room temperature, it gave a median of about 0.75 of the measured value, and 0.6 to 1.15 for eight in ten. Most bulk selenides read about 0.7, as did Ge₂Sb₂Te₅, the best-measured film, while one laboratory's films and two Te-rich glasses mostly read high. It followed the changes among bulk Ge–Ga–Se glasses, but among like tellurides it did worse than assuming none. Other temperatures are unchecked, and many such glasses soften or crystallise below 600 K.", "numerical_tests": "In tests on about ten chalcogenide cells, another k-point moved the value at 300 K by up to 4%, and the recommended 500 eV by about 1% at most. Leaving out the Born charges' forces lowered it by 2 to 6%. VASP's force constants, with our own sum, gave 7% more in one cell. Twice the atoms moved GeSe₂'s by −1 ± 3%.", "at_300_k_w_per_m_k": 0.165, "its_standard_error_over_the_cells": 0.004, "by_cell_at_300_k_w_per_m_k": {"1": 0.162, "2": 0.172, "3": 0.167, "4": 0.15, "5": 0.162, "6": 0.176}, "thermal_diffusivity_at_300_k_mm2_per_s": 0.121, "by_temperature_w_per_m_k": {"100 K": 0.146, "150 K": 0.156, "200 K": 0.161, "250 K": 0.163, "300 K": 0.165, "400 K": 0.166, "500 K": 0.167, "600 K": 0.167}}, "minimum_thermal_conductivity": {"method": "Cahill and Pohl's formula, for comparison, with the speeds of sound from Voigt's averages of VASP's r²SCAN+rVV10 elastic constants. For those a learned potential proposed how the ions follow a strain.", "known_error": "It reads high. For about 35 chalcogenides, the value at 300 K was a median 1.3 times the measured one, and 1.1 to 2.1 for eight in ten. Such cells' Young's moduli average about 14% under the measured ones, so the speeds are probably a little low.", "longitudinal_and_transverse_speeds_km_per_s": [2.45, 1.37], "at_300_k_w_per_m_k": 0.3, "at_high_temperature_w_per_m_k": 0.31}, "thermodynamics": {"method": "Our harmonic sums over the same r²SCAN+rVV10 modes of our DFT code, at constant volume.", "known_error": "They weren't checked against measurements. They leave out anharmonicity, expansion, the glass transition and the configurational entropy.", "heat_capacity_j_per_g_k": {"100 K": 0.221, "150 K": 0.266, "200 K": 0.289, "250 K": 0.301, "300 K": 0.308, "400 K": 0.316, "500 K": 0.319, "600 K": 0.321}, "vibrational_entropy_at_300_k_j_per_k_and_mole_of_atoms": 39.7, "zero_point_energy_mev_per_atom": 27.9}, "vibrations": {"method": "Our sums over the same harmonic r²SCAN+rVV10 modes and Allen–Feldman diffusivities of our DFT code, with the cells pooled. A participation ratio is 1 where all atoms share a mode's energy equally.", "known_error": "They weren't checked against measurements. In four cells of various glasses, VASP's wavenumbers agreed within about 5 cm⁻¹ (root mean square). So small a cell describes the lowest band poorly, and overstates a localised mode's participation ratio.", "columns": ["per cent of the modes", "their mean diffusivity in mm²/s", "per cent of the conductivity at 300 K", "their mean participation ratio at Γ", "per cent of the infrared intensity at Γ, by the Born charges of every cell"], "by_wavenumber_per_cm": {"0 to 20": [1.9, 0.549, 9.0, 0.33, 0.1], "20 to 40": [7.2, 0.327, 20.4, 0.45, 0.9], "40 to 60": [9.6, 0.232, 19.3, 0.46, 1.5], "60 to 80": [10.7, 0.178, 16.4, 0.47, 2.4], "80 to 100": [10.5, 0.141, 12.7, 0.46, 3.5], "100 to 120": [8.4, 0.109, 7.9, 0.43, 3.3], "120 to 140": [5.3, 0.067, 3.0, 0.31, 3.0], "140 to 160": [3.4, 0.032, 0.9, 0.17, 3.5], "160 to 180": [2.6, 0.023, 0.5, 0.1, 5.3], "180 to 200": [6.3, 0.029, 1.5, 0.17, 8.3], "200 to 220": [5.4, 0.025, 1.1, 0.16, 9.8], "220 to 240": [5.0, 0.021, 0.8, 0.12, 11.8], "240 to 260": [7.0, 0.045, 2.5, 0.19, 20.0], "260 to 280": [6.6, 0.038, 1.9, 0.17, 11.4], "280 to 300": [6.1, 0.033, 1.5, 0.15, 8.8], "300 to 320": [3.7, 0.023, 0.6, 0.09, 5.9], "320 to 340": [0.3, 0.002, 0.0, 0.04, 0.5]}}, "dielectric_response": {"method": "Perturbation theory in r²SCAN+rVV10 by our DFT code, on one shifted k-point, with the ions' part from the harmonic modes at Γ. One soft mode can dominate that part in a cell, so these are medians over every cell.", "known_error": "These weren't checked against measurements, and defect levels in a quenched cell's gap can inflate them. In 99 chalcogenide cells the electronic constant was a median 6% above that of a method in VASP, and the static one 9%.", "electronic_dielectric_constant": 7.67, "static_dielectric_constant": 12.3, "mean_born_charges_e": {"As": 0.74, "Ge": 2.28, "Se": -1.4}}, "run_times": ["melt and quench on a learned NEP in LAMMPS, and an anneal on PET-MAD-S 1.6, 6 runs (99 to 101 atoms): 1,046 to 1,226 s each on 4 vCPUs (AMD EPYC).", "r²SCAN+rVV10 relaxation, perturbation theory with a field and Allen–Feldman sums in our DFT code, 6 runs (99 to 101 atoms): 957 to 1,289 s each on 16 vCPUs (AMD EPYC)."]}